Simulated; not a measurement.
{"fragment": "CH3C(CH3)NCH", "formula": "C4H7N", "face": "NiAl(100)", "about": "Part of a network of reactions for the thermal atomic layer deposition of NiAl on itself. The slab was cut from the crystal at rev-vdW-DF2's lattice (a = 2.881 Å), and is 8.6 Å thick, with its lowest 57% of atoms held and Al outermost. In rev-vdW-DF2 its surface energy is 26% above that of the lowest face that was tried, (110), at chemical potentials midway between those of the film's equilibria with its two neighbouring solids. In rev-vdW-DF2's tests of this slab with Cl, CO and an adatom, a finer k-mesh than the energies' moved an energy of adsorption by up to 0.02 eV (1.4%), a wider cell (where the site was the same) by 0.007 eV (0.4%), and more held layers by 0.03 eV (1.9%), where the percentages are of those energies' mean size.", "method": "Plane-wave PAW DFT. rev-vdW-DF2 made the structures and vibrations, from starts that learned potentials proposed, and r²SCAN+rVV10, optB88-vdW and RPBE are single points on those structures. optB88-vdW is close kin to rev-vdW-DF2, so their agreement shows little, and RPBE has no dispersion, so it binds large fragments too weakly. A star marks what is adsorbed. Each fragment is alone in its cell on a clean face, where a film that grows is crowded and rough. Energies are electronic, with no zero-point energy unless they say so. The slab is Al48Ni36, with its lowest 48 atoms held, in a cell of 1.00 nm² by 27.5 Å, with a dipole correction. Its k-mesh is 2×2 shifted for structures and 3×3 shifted for energies, which are extrapolated from a Gaussian smearing of 0.2 eV. Each energy had a search for lower electronic states. rev-vdW-DF2's also tested for a magnet, and the other methods have spin only where it found one. Free molecules and solids were relaxed in rev-vdW-DF2 too, in cells and meshes of their own, and each method has one cutoff for them and the slab. Atoms count as bonded within 1.22 times the sum of their covalent radii plus 0.1 Å, and hollows of different stacking aren't told apart. Wavenumbers are with the slab held still, so by the reduced mass the stretch of a bond to one of its atoms is too low, by up to about half where that atom is much the lighter.", "search": "The learned potential PET-MAD relaxed 112 starts, which were made by docking it at random sites. It then tried 96 changes to the lowest. Another learned potential relaxed 144 more starts. DFT relaxed 4 of the proposed structures.", "known_errors": ["Against 9 binding energies of H, O and small molecules on Ru, Rh and Ir, derived from measurements, the mean absolute error was 0.33 eV (29% of the mean size) in rev-vdW-DF2, 0.49 (43%) in r²SCAN+rVV10, 0.33 (29%) in optB88-vdW and 0.29 (25%) in RPBE. In rev-vdW-DF2, all of them were too strong. RPBE's error is mostly that of NH₃ and two alkanes, which it binds too weakly or not at all. In rev-vdW-DF2, 7 differences between them of over 0.2 eV (0.61 on average) were 25% off, and 100% had the right sign. So rev-vdW-DF2 missed our pass mark (0.2 eV and 25%, with differences under 50% off and 85% right in sign). Trends between faces are barely tested. No measured case had a halogen, a precursor or a large ligand, or was on Mo or a compound.", "A random 75 early fragments were searched again, about three times as hard and from another seed. In rev-vdW-DF2 that found a state over 0.1 eV lower (3% of a mean formation energy) in 6 of them, by at most 0.8 eV. The larger ones among them had had about 50 to 65 starts on PET-MAD, where later ones have 112."], "formation_energy_eV": {"reaction": "4 CH4(g) + NH3(g) → CH3C(CH3)NCH* + 6 H2(g)", "rev-vdW-DF2": 2.65, "r²SCAN+rVV10": 3.12, "optB88-vdW": 2.49, "RPBE": 4.07, "range": "1.58 eV, 51% of their mean size (0.63 eV without RPBE)", "signs": "agree"}, "in_rev-vdW-DF2": {"bonded": "C to 2 Al; N to 1 Al", "bonds_to_the_slab_Å": {"C1–Al(s)": [2.03, 2.1], "N3–Al(s)": [2.04]}, "own_bonds_Å": {"C1–N3": 1.45, "N3–C4": 1.31, "C4–C5": 1.49, "C4–C9": 1.5}, "bader_charge_e": -1.54, "bader_charges_e": {"C1": -0.87, "N3": -1.39, "C4": 0.59, "C5": 0.01, "C9": 0.01}, "work_function_eV": {"clean": 4.22, "with_it": 3.31}, "largest_move_of_a_slab_atom_Å": 0.28, "poses_and_their_eV_above_it_on_the_structures_mesh": [["C to 2 Al; N to 1 Al", 0.0], ["C to 2 Al; N to 2 Al; C to 1 Al", 0.05], ["C to 1 Al (×2); N to 1 Al", 0.08]], "structure_Å": "C1 0.00 0.00 1.52; H2 -0.53 0.30 2.44; N3 1.36 -0.43 1.79; C4 1.78 -0.75 2.98; C5 3.22 -1.06 3.24; H6 3.34 -2.14 3.44; H7 3.58 -0.52 4.12; H8 3.86 -0.80 2.38; C9 0.84 -0.83 4.14; H10 -0.08 -1.37 3.86; H11 1.31 -1.34 4.99; H12 0.52 0.18 4.48; Al(s) -1.16 -1.03 0.11; Al(s) 0.13 1.32 -0.01; Al(s) 2.46 -0.36 0.07"}, "run_times": ["a search for a fragment's poses with the learned potential PET-MAD (96 atoms): 783 s on 16 vCPUs (Intel Xeon).", "relaxations with a learned potential, and not DFT (96 atoms): 16 s on one shared H100.", "rev-vdW-DF2 relaxation of a slab, 5 runs (84 to 96 atoms): 53 to 243 s each on 16 vCPUs (Intel Xeon).", "rev-vdW-DF2 single point on a slab, with a search for lower electronic states, 4 runs (84 to 96 atoms): 37 to 270 s each on 16 vCPUs (AMD EPYC, Intel Xeon).", "r²SCAN+rVV10 single point on a slab, with a search for lower electronic states, 2 runs (84 to 96 atoms): 130 to 138 s each on 16 vCPUs (AMD EPYC).", "optB88-vdW single point on a slab, with a search for lower electronic states, 2 runs (84 to 96 atoms): 37 to 73 s each on 16 vCPUs (AMD EPYC, Intel Xeon).", "RPBE single point on a slab, with a search for lower electronic states, 2 runs (84 to 96 atoms): 44 to 175 s each on 16 vCPUs (Intel Xeon).", "rev-vdW-DF2 force constants of an adsorbate by finite differences in the DFT code, 2 runs (96 atoms): 476 to 495 s each on 16 vCPUs (AMD EPYC)."]}